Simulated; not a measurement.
{"property": "XPS core-level shifts at a defect", "host": "bixbyite In₂O₃", "formula": "In2O3", "space_group": "Ia-3", "defect": "an interstitial O", "symbol": "O_i(+2)", "charge": 2, "series": ["Core-level shifts of the host's atoms around native defects in bixbyite In₂O₃"], "method": "Every value is calculated by DFT, and not measured, in the plane-wave PAW program VASP 6.6.1. The cell has 160 sites, on a lattice from r²SCAN in our DFT code, with one mean-value k-point, a cutoff of 410 eV and the PAW files In_d and O. The start is the lowest state of this charge in an earlier search of many sites, shapes and spins, in r²SCAN and HSE06. Its relaxation is in the meta-GGA r²SCAN, as a closed shell. That state's bonds, charges and core levels are used to choose at most three atoms, within 5.5 Å of the defect. On that structure, r²SCAN, the screened hybrid HSE06 and the GGA PBEsol give each one's binding energy as the difference of two total energies (ΔSCF), without and with a whole core hole. Its electron leaves the cell, the valence electrons relax, and the atoms and the other core electrons are held. The hole has no spin, and there is no spin–orbit coupling. Such an energy holds a constant of the PAW file, so only its shift is given, from a reference in the same supercell. Our own code aligns each cell with the perfect one by its far atoms' core levels, and takes out the potential of a charged defect's images, as Kumagai and Oba's point charges (Phys. Rev. B 89, 195205) in the crystal's calculated static permittivity. Bader charges are from critic2, with the smooth valence density summed in the whole density's basins, so they can differ from all-electron ones. The warm-ups start from neutral atoms' density, which in a charged cell draws a harmless warning from VASP's mixer (BRMIX).", "definitions": "A positive shift is to a higher binding energy. It's that between two peaks of one sample, with one Fermi level, in the limit of few defects. A defect that moves the Fermi level also moves all the peaks together, which isn't counted. A charged defect's own potential is counted, with no screening by free carriers or by a nearby defect of the other sign. The initial-state part is from the Kohn–Sham core level in the ground state, and the screening part is the rest, which is negative where the electrons screen the hole better than at the reference. The final state is the one that an SCF with a closed shell reached, and there are no satellites, widths or intensities. Few atoms lie beside a dilute defect, so a shift doesn't show that its peak could be seen. A small v is a vacancy.", "lab_check": "This method missed its lab check, whose mark was a mean miss of 25%. On 36 shifts of a host's atom with one or two known bonds changed, r²SCAN's mean miss was 0.63 eV, or 56% of the measured shifts' mean size (59% in HSE06 and 52% in PBEsol). Of the 34 that were measured at 0.3 eV or more, it gave 33 the right sign and 1 almost no shift, but it gave the smaller shift of Si–H in silicon the wrong sign. All are lines of O, C, Si, Ge or As, so no metal's line was checked, and none was measured at a lone defect in a bulk crystal. They are of the same bond at a surface, at an interface or in a film, where its strain, screening and charge differ. Our shift was too large in 13 of the 14 where our defect was charged (mostly O–H), and too small in 15 of the 22 where it was neutral. On 6 shifts between two forms of a guest, mostly in heavily doped or implanted samples, r²SCAN's mean miss was 2.55 eV (89%), with every sign right. Most of that miss is from two shifts in SiO₂ between forms of opposite charge, which it made about 2.5 times too large.", "known_error": "In our tests in r²SCAN, a cell about twice as large moved 35 shifts at 16 charged defects by a mean 0.02 eV (1.5% of their mean size) and at most 0.08, and 12 shifts at 6 neutral ones by a mean 0.04 eV (6%) and at most 0.15, at a deep defect in silicon. A cutoff of 600 eV with harder PAW files for the light elements moved 20 shifts by a mean 0.01 eV (0.7%). Like atoms' core levels in the perfect cells differ by up to 0.04 eV, and mostly by under 0.01, so a shift of under 0.1 eV means little. Searching 61 defects again, with three times the random moves, found a lower state at 7 of their 183 stable charges (4%).", "lines": [{"line": "O 1s", "atom": "O1", "which": "part of the defect itself, on no site of O's own or sharing one", "neighbours_in_r²SCAN": "2 O at 1.44 to 1.46 Å and 1 In at 2.40 Å", "Bader_charge_in_r²SCAN_e": -0.2, "against": "the line of O in the perfect crystal", "note": "With the hole the lowest empty level lies only 0.14 eV in r²SCAN and 0.10 eV in PBEsol above the highest filled one, at this k-point, and the far atoms feel only part of the charge that they do of a hole in the perfect crystal (65% in PBEsol). So some charge may have fallen towards that hole, or another final state may lie close by, and this shift is less sure.", "shift_eV": {"r²SCAN": 5.85, "HSE06": 6.18, "PBEsol": 5.54}, "agreement_between_methods": "The three methods agree on the sign. They span 0.64 eV, or 11% of their mean size.", "parts_in_r²SCAN_eV": {"initial_state": 5.57, "screening": 0.28}, "alignment_and_images_included_in_r²SCAN_eV": 0.62, "reference_sites_in_r²SCAN": [{"neighbours": "4 In at 2.13 to 2.23 Å", "Bader_charge_e": -1.29}]}, {"line": "In 3d", "atom": "In19", "which": "the In whose bonds the defect changes most, or one of several such, which is on or near a site of its own, 4.3 Å from the nearest part of the defect", "neighbours_in_r²SCAN": "5 O at 2.06 to 2.20 Å", "Bader_charge_in_r²SCAN_e": 1.89, "against": "the line of In on the same kind of site in the perfect crystal", "shift_eV": {"r²SCAN": 0.92, "HSE06": 0.95, "PBEsol": 0.89}, "shift_from_the_mean_line_of_all_its_sites_eV": {"r²SCAN": 0.93, "HSE06": 0.97, "PBEsol": 0.9}, "agreement_between_methods": "The three methods agree on the sign. They span 0.06 eV, or 7% of their mean size.", "parts_in_r²SCAN_eV": {"initial_state": 0.96, "screening": -0.04}, "alignment_and_images_included_in_r²SCAN_eV": 0.57, "reference_sites_in_r²SCAN": [{"share": 0.25, "neighbours": "6 O at 2.18 Å", "Bader_charge_e": 1.94, "shift_from_the_mean_eV": -0.04}, {"is_this_atom's": true, "share": 0.75, "neighbours": "6 O at 2.13 to 2.23 Å", "Bader_charge_e": 1.93, "shift_from_the_mean_eV": 0.01}]}], "structure_in_r²SCAN": {"shape": "One O lies between the sites, with 2 O at 1.44 to 1.46 Å and 1 In at 2.40 Å. Of the host's other atoms, these have drawn apart: In–O from 2.18 to 2.93 Å.", "largest_force_eV_per_Å": 0.03, "triplet_above_the_closed_shell_at_this_structure_and_k_point_eV": 2.31, "nearest_and_most_shifted_atoms": {"columns": "atom, x, y and z (Å from the defect's middle), Bader charge (e), and initial-state shift (eV; In 3d and O 1s) from its own site in the perfect crystal, or for one of the defect's own atoms from its reference", "rows": ["O1 0.000 0.000 0.000 -0.20 +5.57", "O2 -0.805 1.186 0.156 -0.67 +3.37", "O3 -0.590 -0.760 -1.100 -0.68 +3.55", "In4 0.823 -0.047 2.253 +1.92 +1.08", "O5 1.754 -1.486 0.852 -1.26 +0.58", "In6 -2.590 0.043 -0.456 +1.93 +1.11", "O7 1.994 1.368 1.142 -1.26 +0.93", "O8 1.681 1.469 -1.639 -1.27 +0.66", "In9 0.788 2.718 -0.171 +1.94 +0.70", "In10 0.793 -2.640 -0.669 +1.93 +0.82", "In11 2.886 0.016 -0.399 +1.93 +0.71", "In12 0.734 0.057 -2.987 +1.93 +0.93", "O13 2.025 -1.331 -1.942 -1.27 +0.85", "O14 -0.729 -1.310 3.049 -1.28 +0.70", "O15 -3.017 -1.293 1.153 -1.28 +0.80", "O16 -0.307 1.424 3.334 -1.27 +0.91", "In17 -1.913 2.271 2.153 +1.92 +0.94", "O18 -3.413 -1.465 -1.681 -1.27 +1.07", "In19 -1.940 -2.267 -3.052 +1.89 +0.96"]}, "primitive_cell_Å": ["5.0785 5.0785 5.0785", "5.0785 -5.0785 -5.0785", "-5.0785 5.0785 -5.0785"], "supercell_matrix": [[-1, 1, 0], [-1, -1, -2], [-1, -2, -1]], "nearest_image_Å": 14.4}, "run_times": ["r²SCAN relaxation in VASP, with core levels and a triplet's single point (161 atoms): 1,677 s on 16 vCPUs (AMD EPYC).", "r²SCAN relaxation of the perfect cell in VASP, with core levels and Bader charges (160 atoms): 545 s on 16 vCPUs (AMD EPYC).", "r²SCAN single point in VASP, and its Bader charges in critic2, 2 runs (160 to 161 atoms): 478 to 965 s each on 16 vCPUs (AMD EPYC).", "r²SCAN single points without a core hole and with each, in VASP, from a semilocal warm-up, 3 runs (160 to 161 atoms): 1,473 to 3,497 s each on 16 vCPUs (AMD EPYC).", "HSE06 single point without a core hole, in VASP, from a semilocal warm-up, 2 runs (160 to 161 atoms): 1,614 to 2,314 s each on 16 vCPUs (AMD EPYC, Intel Xeon).", "HSE06 single point with a core hole, in VASP, from a semilocal warm-up, 5 runs (160 to 161 atoms): 1,408 to 2,764 s each on 16 vCPUs (AMD EPYC, Intel Xeon).", "PBEsol single points without a core hole and with each, in VASP, from a semilocal warm-up, 3 runs (160 to 161 atoms): 446 to 1,126 s each on 16 vCPUs (AMD EPYC).", "PBEsol single point without a core hole, in VASP, from a semilocal warm-up (160 atoms): 215 s on 16 vCPUs (AMD EPYC)."]}